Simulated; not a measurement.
{"formula": "EuInN", "space_group": "P4/nmm", "property": "optical response and colour of a metal", "method": {"name": "r²SCAN", "program": "dft", "known_error": "In our tests on 21 metals, its reflectance near 633 nm missed the measured one by 4 percentage points in the median, but by 19 to 28 in copper, TiN and AuAl₂, and in an earlier test by 38 in VN."}, "notes": ["The spectrum is that of independent particles, without local fields or spin–orbit coupling. The free electrons' damping isn't calculated, but taken as 0.1 eV. The transitions between bands are smeared by 0.1 eV, and their lifetimes, which would smooth peaks and dips, are left out.", "These are the figures of the magnetic order that is given, and can change much with that order. The plasma energy and colour can be far off if the moments are false. r²SCAN misplaces the f levels of Eu, so the transitions from or to them are unreliable.", "The lowest plasmon is taken as the first energy at which ε₁ rises through zero with an ε₂ under 2, or under 5 if that zero is sharp. The strongest peak of energy loss can lie far higher. Over 8 eV ε₁ often grazes zero, so the plasmon can be many eV wide, and another zero could have counted. Its energy hasn't been tested against measurement.", "The remaining notes are on the crystal's structure and ground state.", "r²SCAN puts Eu's filled 4f levels too high, which narrows the gap of a compound of divalent Eu or closes it, and its volume can be 5% too small. It also binds trivalent Eu too weakly, by about 0.6 eV for each Eu atom beyond its usual error, in our test against measurement.", "r²SCAN can choose the wrong magnetic order in a metal."], "values": {"unscreened_plasma_energy_of_free_electrons_eV": 4.32, "least_unscreened_plasma_energy_over_polarisations_eV": 2.01, "polarisation_of_plasmon_and_onset": "across c", "lowest_plasmon_eV": 12.74, "interband_onset_eV": null, "reflectance_percent": {"450 nm": 33, "550 nm": 48, "633 nm": 58, "650 nm": 60}, "permittivity_at_633_nm": {"ε1": -2.5, "ε2": 5.2}, "interband_ε2": {"0.5 eV": 32, "0.75 eV": 32, "1 eV": 23, "1.25 eV": 15, "1.5 eV": 9.0, "2 eV": 4.9, "3 eV": 5.5, "5 eV": 6.1}, "plasmonic_quality_−ε1/ε2_at_633_nm": 0.48, "colour_CIELAB": {"L*": 76, "a*": 2, "b*": 17, "C*": 17}, "sunlight_absorbed_by_an_opaque_piece_percent": 43, "daylight_through_a_10_nm_film_percent": 51, "width_of_hyperbolic_range_eV": 0.5, "absorption_of_a_small_sphere_in_water_um2_per_um3": {"400 to 700 nm": 34, "700 to 1350 nm": 5.4}, "mean_interband_ε2_from_800_to_2500_nm": 22}, "structure": {"origin_choice": 2, "cell": {"a": 3.798, "c": 7.992}, "sites": [["Eu", "2c", 0.25, 0.25, 0.1468], ["In", "2c", 0.25, 0.25, 0.5812], ["N", "2c", 0.25, 0.25, 0.849]], "relaxed_in": "r²SCAN", "starting_structure": "a calculated one, made by putting other elements into a structure from the Materials Project or the Crystallography Open Database and relaxing it with the learned potential PET-OMat"}, "ground_state": {"method": "r²SCAN", "program": "dft", "energy_above_hull_meV_per_atom": 0, "magnetic_order": "ferromagnetic"}, "notes_on_the_results": {"notes": ["A reflectance is a flat surface's at normal incidence, and the colour is that of its mirror reflection in daylight. They and ε are means over polarisations. The film is free-standing, and the sunlight is AM1.5G. The sphere is far smaller than the wavelength, and a value for a range is a mean over photon energy.", "The crystal is so anisotropic that the film is calculated from the whole tensor of ε, and not from its mean. The film's value is the daylight that passes through flat grains which are much wider than the wavelength, averaged over all their orientations, for unpolarised light that falls face on. A single crystal 10 nm thick would pass 46 to 60%, depending on its orientation. A film whose grains are far smaller than its thickness would pass 51%, by Bruggeman's effective medium. We haven't tested either model of the grains against a measured film, and grains of a size between them can give a value outside both.", "The free electrons' plasma energy is 4.32 eV (5.1 across c and 2.0 along c). The plasmon is given for light polarised across c, where the crystal conducts best. That polarisation's ε₁ first rises through zero at 3.11 eV, but with an ε₂ of 4.2 that is too damped to count as a plasmon. With such a loss a zero counts only if its width is under a fifth of its energy, and this one's width is more than that energy. The lowest zero that is sharp, or has little loss, is the plasmon at 12.74 eV.", "Up to 8 eV, the mean ε₂ of the transitions between bands has a local peak of 8.5 at 4.0 eV. For light polarised across c, the ε₂ of the transitions between bands is already over 1 at 0.3 eV, the lowest energy that is looked at, so no onset is given. A clear window, in which it stays under 1 just above the plasmon, is looked for only where the plasmon lies under 5 eV.", "At 633 nm, by axis, ε is −7.8 + 4.7i across c and 8.2 + 6.2i along c. Depending on the polarisation, it reflects 73% across c and 30% along c, a contrast of 43 points.", "Between 0.5 and 5 eV, a small sphere of it in water absorbs with its most prominent peak at 2.52 eV, where its cross-section for each volume is 46 μm² per μm³ and ε is −2.5 + 3.8i for the polarisation that absorbs most. The sphere's plasmon needs ε₁ near −3.5 and a small ε₂.", "From 1.72 eV to 2.22 eV the crystal is hyperbolic: ε₁ is negative for one polarisation and positive for another, and in both larger in size than ε₂. The loss matters least at 2.07 eV, where ε is −6.1 + 4.4i across c and 8.7 + 6.2i along c. Its lower end is set by the positive ε₁, and just beyond it ε is 6.9 + 6.9i along c. Its upper end is set by the negative ε₁, and just beyond it ε is −4.3 + 4.4i across c."]}, "run_times": {"this_property": ["r²SCAN single point with independent-particle optics (6 atoms, 784 k-points, 196-point k-mesh for the optics, 102 bands, k·p interpolation between the k-points, spin-polarised): 2.8 min on 4 vCPUs (Intel Xeon)."]}}